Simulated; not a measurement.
{"series": "SiHN(CH3)2* → N(CH3)2* + SiH*, on the clean faces of conductors", "what_changes": "the face", "about": "These values are gathered from the members' own records, and the series may have further members that aren't given here. A pair of members is compared in the methods that have both. The methods disagree on it if two put it in opposite orders, each by more than any stated margin, and it's otherwise too close to tell if one is within that margin. Signs are counted likewise. A percentage is null where the mean size is within the margin. Agreement between methods doesn't show that they're right.", "quantities": [{"quantity": "the reaction's energy, in eV", "methods_and_checks": ["Plane-wave PAW DFT. rev-vdW-DF2 made the structures and vibrations, from starts that learned potentials proposed, and r²SCAN+rVV10, optB88-vdW and RPBE are single points on those structures. optB88-vdW is close kin to rev-vdW-DF2, so their agreement shows little, and RPBE has no dispersion, so it binds large fragments too weakly. A star marks what is adsorbed. Each fragment is alone in its cell on a clean face, where a film that grows is crowded and rough. Energies are electronic, with no zero-point energy unless they say so. Against 9 binding energies of H, O and small molecules on Ru, Rh and Ir, derived from measurements, the mean absolute error was 0.33 eV (29% of the mean size) in rev-vdW-DF2, 0.49 (43%) in r²SCAN+rVV10, 0.33 (29%) in optB88-vdW and 0.29 (25%) in RPBE. In rev-vdW-DF2, all of them were too strong. RPBE's error is mostly that of NH₃ and two alkanes, which it binds too weakly or not at all. In rev-vdW-DF2, 7 differences between them of over 0.2 eV (0.61 on average) were 25% off, and 100% had the right sign. So rev-vdW-DF2 missed our pass mark (0.2 eV and 25%, with differences under 50% off and 85% right in sign). Trends between faces are barely tested. No measured case had a halogen, a precursor or a large ligand, or was on Mo or a compound."], "members": [{"member": "C49-TiSi₂(021)", "rev-vdW-DF2": -0.45, "r²SCAN+rVV10": -0.48, "optB88-vdW": -0.4, "RPBE": -0.28}, {"member": "C54-TiSi₂(111)", "rev-vdW-DF2": 0.0, "r²SCAN+rVV10": 0.06, "optB88-vdW": 0.11, "RPBE": 0.42}, {"member": "C54-TiSi₂(131)", "rev-vdW-DF2": 0.1, "r²SCAN+rVV10": 0.25, "optB88-vdW": 0.05, "RPBE": -0.01}, {"member": "CoSi(100)", "rev-vdW-DF2": 0.21, "r²SCAN+rVV10": 0.33, "optB88-vdW": 0.21, "RPBE": 0.14}, {"member": "CoSi₂(110)", "rev-vdW-DF2": -0.65, "r²SCAN+rVV10": -0.91, "optB88-vdW": -0.49, "RPBE": -0.26}, {"member": "CoSi₂(111)", "rev-vdW-DF2": 0.0, "r²SCAN+rVV10": -0.26, "optB88-vdW": 0.15, "RPBE": -0.1}, {"member": "CsCl-type RuSi(110)", "r²SCAN+rVV10": 0.95, "optB88-vdW": 0.99, "RPBE": 1.05}, {"member": "HfSi(210)", "rev-vdW-DF2": 0.66, "r²SCAN+rVV10": 0.79, "optB88-vdW": 0.62, "RPBE": 0.5}, {"member": "IrSi(011)", "rev-vdW-DF2": 0.67, "r²SCAN+rVV10": 0.72, "optB88-vdW": 0.67, "RPBE": 0.34}, {"member": "MnP-type RhSi(011)", "rev-vdW-DF2": 0.56, "r²SCAN+rVV10": 0.6, "optB88-vdW": 0.54, "RPBE": 0.22}, {"member": "Mo(110)", "rev-vdW-DF2": -0.37, "r²SCAN+rVV10": -0.4, "optB88-vdW": -0.38, "RPBE": 0.1}, {"member": "Mo(111)", "rev-vdW-DF2": -0.2, "r²SCAN+rVV10": -0.3, "optB88-vdW": -0.2, "RPBE": -0.07}, {"member": "Mo(321)", "rev-vdW-DF2": -0.75, "r²SCAN+rVV10": -0.77, "optB88-vdW": -0.77, "RPBE": -0.8}, {"member": "Mo₃Si(110)", "rev-vdW-DF2": 0.16, "r²SCAN+rVV10": 0.14, "optB88-vdW": 0.22, "RPBE": 0.14}, {"member": "Mo₅Si₃(110)", "rev-vdW-DF2": -0.31, "r²SCAN+rVV10": -0.28, "optB88-vdW": -0.33, "RPBE": 0.06}, {"member": "NbSi₂(10-12)", "rev-vdW-DF2": -0.43, "r²SCAN+rVV10": -0.48, "optB88-vdW": -0.43, "RPBE": -0.39}, {"member": "NiSi(010)", "rev-vdW-DF2": 0.15, "r²SCAN+rVV10": 0.18, "optB88-vdW": 0.17, "RPBE": 0.16}, {"member": "NiSi(111)", "rev-vdW-DF2": -0.39, "r²SCAN+rVV10": -0.43, "optB88-vdW": -0.41, "RPBE": -0.66}, {"member": "NiSi₂(111)", "rev-vdW-DF2": 0.04, "r²SCAN+rVV10": 0.1, "optB88-vdW": -0.01, "RPBE": -0.12}, {"member": "PtSi(011)", "rev-vdW-DF2": 0.09, "r²SCAN+rVV10": 0.18, "optB88-vdW": 0.05, "RPBE": -0.05}, {"member": "ScSi(010)", "rev-vdW-DF2": -0.42, "r²SCAN+rVV10": -0.47, "optB88-vdW": -0.46, "RPBE": -0.59}, {"member": "TaSi₂(10-12)", "rev-vdW-DF2": -0.31, "r²SCAN+rVV10": -0.36, "optB88-vdW": -0.31, "RPBE": -0.26}, {"member": "TiSi(210)", "rev-vdW-DF2": 0.56, "r²SCAN+rVV10": 0.66, "optB88-vdW": 0.59, "RPBE": 0.62}, {"member": "Ti₅Si₃(0001)", "note": "SiHN(CH3)2* has no spin in r²SCAN+rVV10, which would make the slab a stronger magnet. Its energy includes rev-vdW-DF2's change with spin less the clean slab's, of -0.01 eV. SiHN(CH3)2* had the program's warning on its electronic state: unconfirmed state. N(CH3)2* has no spin in r²SCAN+rVV10, which would make the slab a stronger magnet. Its energy includes rev-vdW-DF2's change with spin less the clean slab's, of -0.04 eV. N(CH3)2* had the program's warning on its electronic state: unconfirmed state. SiH* has no spin in r²SCAN+rVV10, which would make the slab a stronger magnet. Its energy includes rev-vdW-DF2's change with spin less the clean slab's, of -0.01 eV. SiH* had the program's warning on its electronic state: unconfirmed state.", "rev-vdW-DF2": -0.05, "r²SCAN+rVV10": -0.05, "optB88-vdW": 0.04, "RPBE": 0.27}, {"member": "W(110)", "rev-vdW-DF2": -0.41, "r²SCAN+rVV10": -0.5, "optB88-vdW": -0.42, "RPBE": -0.44}, {"member": "ZrSi₂(021)", "rev-vdW-DF2": -0.82, "r²SCAN+rVV10": -0.89, "optB88-vdW": -0.79, "RPBE": -0.45}, {"member": "hexagonal MoSi₂(10-11)", "rev-vdW-DF2": -0.05, "r²SCAN+rVV10": -0.11, "optB88-vdW": -0.03, "RPBE": -0.17}, {"member": "tetragonal MoSi₂(110)", "rev-vdW-DF2": 0.12, "r²SCAN+rVV10": 0.2, "optB88-vdW": 0.12, "RPBE": 0.03}, {"member": "tetragonal MoSi₂(112)", "note": "SiHN(CH3)2* moves an atom of the slab by 0.82 Å, so it doesn't simply lie on the face as that was cut. SiH* moves distant atoms of the slab by up to 0.42 Å, so its energy may include a change of the face itself.", "rev-vdW-DF2": 0.02, "r²SCAN+rVV10": 0.0, "optB88-vdW": -0.02, "RPBE": -0.21}, {"member": "tetragonal WSi₂(112)", "note": "SiHN(CH3)2* moves an atom of the slab by 0.81 Å, so it doesn't simply lie on the face as that was cut.", "rev-vdW-DF2": -0.02, "r²SCAN+rVV10": -0.01, "optB88-vdW": -0.14, "RPBE": -0.23}, {"member": "δ-Ni₂Si(100)", "rev-vdW-DF2": 0.33, "r²SCAN+rVV10": 0.31, "optB88-vdW": 0.32, "RPBE": 0.52}]}, {"quantity": "the barrier, as the rise from the reactants to the highest of them, the top and the products, in eV", "methods_and_checks": ["Plane-wave PAW DFT. rev-vdW-DF2 made the structures and vibrations, from starts that learned potentials proposed, and r²SCAN+rVV10, optB88-vdW and RPBE are single points on those structures. optB88-vdW is close kin to rev-vdW-DF2, so their agreement shows little, and RPBE has no dispersion, so it binds large fragments too weakly. A star marks what is adsorbed. Each fragment is alone in its cell on a clean face, where a film that grows is crowded and rough. Energies are electronic, with no zero-point energy unless they say so. Against 15 barriers of small molecules on Ru, Rh, Ir and NiAl, derived from measurements (three are those of functionals that match molecular beams, one of them RPBE), the mean absolute error was 0.41 eV (46% of the mean size) in rev-vdW-DF2, 0.50 (55%) in r²SCAN+rVV10, 0.35 (39%) in optB88-vdW and 0.16 (18%) in RPBE. On average rev-vdW-DF2 put the 7 from the gas 0.56 eV (77%) too low, the 5 splittings on the surface 0.29 eV (31%) too low and the 3 recombinations 0.28 eV (22%) too high. In rev-vdW-DF2, 29 differences between them of over 0.2 eV (0.87 on average) were 58% off, and 86% had the right sign. So rev-vdW-DF2 missed our pass mark (0.2 eV and 25%, with differences under 50% off and 85% right in sign). RPBE met it. Trends between faces are barely tested. No measured case had a halogen, a precursor or a large ligand, or was on Mo or a silicide."], "members": [{"member": "C49-TiSi₂(021)", "rev-vdW-DF2": 0.21, "r²SCAN+rVV10": 0.25, "optB88-vdW": 0.25, "RPBE": 0.14}, {"member": "C54-TiSi₂(111)", "rev-vdW-DF2": 0.58, "r²SCAN+rVV10": 0.72, "optB88-vdW": 0.67, "RPBE": 0.87}, {"member": "C54-TiSi₂(131)", "rev-vdW-DF2": 0.27, "r²SCAN+rVV10": 0.31, "optB88-vdW": 0.24, "RPBE": 0.22}, {"member": "CoSi(100)", "r²SCAN+rVV10": 1.03, "optB88-vdW": 0.92, "RPBE": 0.84}, {"member": "CoSi₂(110)", "rev-vdW-DF2": 0.51, "r²SCAN+rVV10": 0.56, "optB88-vdW": 0.58, "RPBE": 0.73}, {"member": "CoSi₂(111)", "rev-vdW-DF2": 0.45, "r²SCAN+rVV10": 0.44, "optB88-vdW": 0.53, "RPBE": 0.24}, {"member": "CsCl-type RuSi(110)", "rev-vdW-DF2": 1.11, "r²SCAN+rVV10": 1.12, "optB88-vdW": 1.07, "RPBE": 1.07}, {"member": "HfSi(210)", "rev-vdW-DF2": 0.94, "r²SCAN+rVV10": 1.11, "optB88-vdW": 0.95, "RPBE": 0.92}, {"member": "IrSi(011)", "rev-vdW-DF2": 0.72, "r²SCAN+rVV10": 0.78, "optB88-vdW": 0.77, "RPBE": 0.58}, {"member": "MnP-type RhSi(011)", "rev-vdW-DF2": 0.56, "r²SCAN+rVV10": 0.6, "optB88-vdW": 0.57, "RPBE": 0.36}, {"member": "Mo(110)", "rev-vdW-DF2": 0.41, "r²SCAN+rVV10": 0.48, "optB88-vdW": 0.39, "RPBE": 0.8}, {"member": "Mo(111)", "rev-vdW-DF2": 0.49, "r²SCAN+rVV10": 0.56, "optB88-vdW": 0.47, "RPBE": 0.4}, {"member": "Mo(321)", "note": "Further bonds part past its top.", "rev-vdW-DF2": 0.26, "r²SCAN+rVV10": 0.36, "optB88-vdW": 0.23, "RPBE": 0.23}, {"member": "Mo₃Si(110)", "rev-vdW-DF2": 0.55, "r²SCAN+rVV10": 0.5, "optB88-vdW": 0.66, "RPBE": 0.43}, {"member": "Mo₅Si₃(110)", "rev-vdW-DF2": 0.98, "r²SCAN+rVV10": 1.09, "optB88-vdW": 1.0, "RPBE": 1.16}, {"member": "NbSi₂(10-12)", "rev-vdW-DF2": 0.3, "r²SCAN+rVV10": 0.33, "optB88-vdW": 0.28, "RPBE": 0.25}, {"member": "NiSi(010)", "rev-vdW-DF2": 0.31, "r²SCAN+rVV10": 0.35, "optB88-vdW": 0.31, "RPBE": 0.22}, {"member": "NiSi(111)", "rev-vdW-DF2": 0.2, "r²SCAN+rVV10": 0.19, "optB88-vdW": 0.21, "RPBE": 0.05}, {"member": "NiSi₂(111)", "rev-vdW-DF2": 0.43, "r²SCAN+rVV10": 0.54, "optB88-vdW": 0.4, "RPBE": 0.34}, {"member": "PtSi(011)", "rev-vdW-DF2": 0.56, "r²SCAN+rVV10": 0.69, "optB88-vdW": 0.52, "RPBE": 0.58}, {"member": "ScSi(010)", "rev-vdW-DF2": 0.34, "r²SCAN+rVV10": 0.37, "optB88-vdW": 0.32, "RPBE": 0.24}, {"member": "TaSi₂(10-12)", "rev-vdW-DF2": 0.3, "r²SCAN+rVV10": 0.33, "optB88-vdW": 0.27, "RPBE": 0.23}, {"member": "TiSi(210)", "r²SCAN+rVV10": 1.08, "optB88-vdW": 0.98, "RPBE": 0.92}, {"member": "Ti₅Si₃(0001)", "note": "SiHN(CH3)2* has no spin in r²SCAN+rVV10, which would make the slab a stronger magnet. Its energy includes rev-vdW-DF2's change with spin less the clean slab's, of -0.01 eV. SiHN(CH3)2* had the program's warning on its electronic state: unconfirmed state. N(CH3)2* has no spin in r²SCAN+rVV10, which would make the slab a stronger magnet. Its energy includes rev-vdW-DF2's change with spin less the clean slab's, of -0.04 eV. N(CH3)2* had the program's warning on its electronic state: unconfirmed state. SiH* has no spin in r²SCAN+rVV10, which would make the slab a stronger magnet. Its energy includes rev-vdW-DF2's change with spin less the clean slab's, of -0.01 eV. SiH* had the program's warning on its electronic state: unconfirmed state. The top has no spin in r²SCAN+rVV10, which would make the slab a stronger magnet. Its energy includes rev-vdW-DF2's change with spin less the clean slab's, of -0.01 eV. The top had the program's warning on its electronic state: unconfirmed state.", "rev-vdW-DF2": 0.99, "r²SCAN+rVV10": 1.12, "optB88-vdW": 0.98, "RPBE": 0.98}, {"member": "W(110)", "rev-vdW-DF2": 0.32, "r²SCAN+rVV10": 0.33, "optB88-vdW": 0.28, "RPBE": 0.18}, {"member": "ZrSi₂(021)", "rev-vdW-DF2": 0.34, "r²SCAN+rVV10": 0.43, "optB88-vdW": 0.34, "RPBE": 0.63}, {"member": "hexagonal MoSi₂(10-11)", "rev-vdW-DF2": 0.53, "r²SCAN+rVV10": 0.58, "optB88-vdW": 0.53, "RPBE": 0.33}, {"member": "tetragonal MoSi₂(110)", "rev-vdW-DF2": 0.63, "r²SCAN+rVV10": 0.74, "optB88-vdW": 0.65, "RPBE": 0.67}, {"member": "tetragonal MoSi₂(112)", "note": "SiHN(CH3)2* moves an atom of the slab by 0.82 Å, so it doesn't simply lie on the face as that was cut. SiH* moves distant atoms of the slab by up to 0.42 Å, so its energy may include a change of the face itself.", "rev-vdW-DF2": 0.07, "r²SCAN+rVV10": 0.1, "optB88-vdW": 0.06, "RPBE": 0.0}, {"member": "tetragonal WSi₂(112)", "note": "SiHN(CH3)2* moves an atom of the slab by 0.81 Å, so it doesn't simply lie on the face as that was cut.", "rev-vdW-DF2": 0.07, "r²SCAN+rVV10": 0.11, "optB88-vdW": 0.06, "RPBE": 0.0}, {"member": "δ-Ni₂Si(100)", "rev-vdW-DF2": 1.09, "r²SCAN+rVV10": 1.18, "optB88-vdW": 1.09, "RPBE": 1.39}]}]}